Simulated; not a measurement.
{"formula": "Mo3Al2Ge4", "space_group": "C2", "property": "relaxed structure and formation energy", "method": {"name": "r²SCAN", "program": "dft", "known_error": "On alloys and other crystals with few anions or none in our tests, it missed measured formation enthalpies by 0.05 eV per atom and volumes by 1.5% on average. Its competing phases and elements may have used any of our builds. Put on one zero, their energies agreed within 0.13 meV per atom in nine of ten, but about one magnetic run in fifty ended in another state."}, "notes": ["A learned potential took the relaxation's first steps, and DFT finished it. No distortion of lower symmetry was looked for, except any that an order of spins or orbitals brings, so the crystal may be unstable against one.", "The hull is built from a list of measured and predicted phases of these elements, in the same method. Most of those were relaxed by a learned potential and then loosely by DFT, which in a few left the potential's cell as it was.", "In our tests the cohesive energies of 22 transition metals missed by 0.4 eV per atom on average, and a compound carries its elements' errors in proportion.", "The states at the Fermi level are averaged over about 0.1 eV.", "A label such as Mo1 counts that element's sites, in the structure's order.", "The formation energy is relative to bcc Mo, fcc Al and diamond Ge.", "Our list of phases has no other structure of this formula, so none was compared."], "structure": {"cell": {"a": 4.815, "b": 8.351, "c": 6.687, "beta": 90.24}, "sites": [["Mo", "2a", 0, 0, 0], ["Mo", "4c", 0.2488, 0.7496, 0.3264], ["Al", "4c", 0.2439, 0.4162, 0.3357], ["Ge", "2a", 0, 0.341, 0], ["Ge", "2a", 0, 0.6644, 0], ["Ge", "4c", 0.2479, 0.0822, 0.3381]], "relaxed_in": "r²SCAN", "before_relaxation": {"source": "a guess, made by putting other elements into another crystal's structure, and relaxing or resizing it with learned potentials", "space_group": "C2", "cell": {"a": 4.799, "b": 8.315, "c": 6.701, "beta": 90.02}, "sites": [["Mo", "2a", 0, 0, 0], ["Mo", "4c", 0.2493, 0.7481, 0.3282], ["Al", "4c", 0.2476, 0.4133, 0.3352], ["Ge", "2a", 0, 0.3358, 0], ["Ge", "2a", 0, 0.668, 0], ["Ge", "4c", 0.2434, 0.0817, 0.3376]]}}, "values": {"formation_energy_eV_per_atom": -0.218, "energy_above_hull_meV_per_atom": 6, "cohesive_energy_eV_per_atom": 4.62, "band_gap_eV": 0.0, "states_at_fermi_level_per_eV_per_atom": 0.51, "unenhanced_sommerfeld_coefficient_mJ_per_K2_per_mol_of_atoms": 1.21, "density_g_per_cm3": 7.81, "volume_Å3_per_atom": 14.94, "magnetic_order": "none", "dimensions_of_bonding": 3, "is_polar": true, "nearest_neighbours_Å": {"Al–Ge": 2.58, "Mo–Ge": 2.59}, "neighbours": {"Mo1": "8 Ge at 2.64 to 2.85 Å, 2 Al at 2.66 Å and 4 Mo at 3.25 Å", "Mo2": "6 Ge at 2.59 to 2.79 Å, 4 Al at 2.65 to 2.80 Å and 4 Mo (2 at 3.25, 1 at 3.34 and 1 at 3.35 Å)", "Al": "5 Ge at 2.58 to 2.79 Å and 5 Mo at 2.65 to 2.80 Å", "Ge1": "2 Al at 2.61 Å, 5 Mo (2 at 2.61, 2 at 2.75 and 1 at 2.85 Å) and 3 Ge (1 at 2.70 and 2 at 2.82 Å)", "Ge2": "5 Mo (2 at 2.59, 2 at 2.77 and 1 at 2.80 Å) and 5 Ge (2 at 2.66, 1 at 2.70 and 2 at 2.82 Å)", "Ge3": "4 Al (1 at 2.58, 1 at 2.76 and 2 at 2.79 Å), 5 Mo (2 at 2.64, 2 at 2.78 and 1 at 2.79 Å) and 1 Ge at 2.66 Å"}, "shortest_distances_of_other_pairs_Å": {"Al–Al": 3.22}, "lowest_mixture_of_other_formulas": [{"formula": "MoAlGe", "space_group": "P3_212", "share_of_atoms": 0.667, "formation_energy_eV_per_atom": -0.264, "structure_is_from": "the Materials Project"}, {"formula": "MoGe2", "space_group": "Pnma", "share_of_atoms": 0.333, "formation_energy_eV_per_atom": -0.144, "structure_is_from": "the Materials Project"}], "energy_above_that_mixture_meV_per_atom": 6}, "notes_on_the_results": {"notes": ["The relaxed crystal is itself among the listed phases, one built by analogy with a form of Mo₃Al₂Si₄.", "No lower state came from starting with parallel or opposed spins."]}, "run_times": {"relaxation_and_ground_state": ["The learned potential PET-MAD, first guess at the structure, which DFT may not use (9 atoms): 10 s on 4 vCPUs (Intel Xeon).", "r²SCAN single point, 7 runs (9 atoms): from 14 s (240 k-points, light settings) to 36 s (240 k-points, spin-polarised, light settings) on 4 vCPUs (AMD EPYC), summing to 2.8 min.", "r²SCAN single point, 5 runs: from 11 s (9 atoms, 600 k-points) to 17 s (18 atoms, 160 k-points, spin-polarised, light settings) on 16 vCPUs (AMD EPYC), summing to 76 s.", "r²SCAN relaxation (9 atoms, 320 k-points, 6 steps): 18 s on 16 vCPUs (AMD EPYC).", "r²SCAN single point with band energies (9 atoms, 320 k-points, bands at 438 k-points): 17 s on 16 vCPUs (AMD EPYC).", "Together these used 41 vCPU-minutes."]}}